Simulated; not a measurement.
{"formula": "ZrCuAuAl", "space_group": "P-6m2", "property": "optical response and colour of a metal", "method": {"name": "r²SCAN", "program": "dft", "known_error": "In our tests on 21 metals, its reflectance near 633 nm missed the measured one by 4 percentage points in the median, but by 19 to 28 in copper, TiN and AuAl₂, and in an earlier test by 38 in VN."}, "notes": ["The spectrum is that of independent particles, without local fields or spin–orbit coupling. The free electrons' damping isn't calculated, but taken as 0.1 eV. The transitions between bands are smeared by 0.1 eV, and their lifetimes, which would smooth peaks and dips, are left out.", "A reflectance is a flat surface's at normal incidence, and the colour is that of its mirror reflection in daylight. They and ε are means over polarisations. The film is free-standing and has that mean ε, and the sunlight is AM1.5G. The sphere is far smaller than the wavelength, and a value for a range is a mean over photon energy. The dip is the lowest clear local minimum from 390 to 750 nm, and its place is only rough.", "r²SCAN puts the filled d bands of Cu and Au too high, so any transitions from them begin too low, in a true metal by some tenths of an eV.", "The lowest plasmon is taken as the first energy at which ε₁ rises through zero with an ε₂ under 2, or under 5 if that zero is sharp. The strongest peak of energy loss can lie far higher. Over 8 eV ε₁ often grazes zero, so the plasmon can be many eV wide, and another zero could have counted. Its energy hasn't been tested against measurement."], "values": {"unscreened_plasma_energy_of_free_electrons_eV": 2.99, "least_unscreened_plasma_energy_over_polarisations_eV": 2.29, "polarisation_of_plasmon_and_onset": "across c", "lowest_plasmon_eV": 14.2, "interband_onset_eV": null, "reflectance_percent": {"450 nm": 50, "550 nm": 50, "633 nm": 49, "650 nm": 48}, "permittivity_at_633_nm": {"ε1": 9.7, "ε2": 20}, "dip_in_reflectance": {"wavelength_nm": 420, "reflectance_percent": 44}, "interband_ε2": {"0.5 eV": 27, "0.75 eV": 34, "1 eV": 21, "1.25 eV": 21, "1.5 eV": 23, "2 eV": 20, "3 eV": 14, "5 eV": 12}, "colour_CIELAB": {"L*": 76, "a*": -2, "b*": 1, "C*": 2}, "sunlight_absorbed_by_an_opaque_piece_percent": 49, "daylight_through_a_10_nm_film_percent": 21, "width_of_hyperbolic_range_eV": 0.0, "absorption_of_a_small_sphere_in_water_um2_per_um3": {"400 to 700 nm": 12, "700 to 1350 nm": 4.7}, "mean_interband_ε2_from_800_to_2500_nm": 25}, "structure": {"cell": {"a": 4.312, "c": 8.406}, "sites": [["Zr", "1a", 0, 0, 0], ["Zr", "1d", "1/3", "2/3", 0.5], ["Cu", "2g", 0, 0, 0.3453], ["Au", "2h", "1/3", "2/3", 0.1681], ["Al", "2i", "2/3", "1/3", 0.277]], "relaxed_in": "r²SCAN", "starting_structure": "a calculated one from the Open Quantum Materials Database"}, "ground_state": {"method": "r²SCAN", "program": "dft", "energy_above_hull_meV_per_atom": 26, "magnetic_order": "none"}, "notes_on_the_results": {"notes": ["The free electrons' plasma energy is 2.99 eV (3.3 across c and 2.3 along c). The plasmon is given for light polarised across c, where the crystal conducts best. That polarisation's ε₁ first rises through zero at 0.66 eV, but with an ε₂ of 21 that is too damped to count as a plasmon. The lowest zero that is sharp, or has little loss, is the plasmon at 14.20 eV.", "Up to 8 eV, the mean ε₂ of the transitions between bands has local peaks of 36 at 0.7 eV and 12 at 5.0 eV. For light polarised across c, the ε₂ of the transitions between bands is already over 1 at 0.3 eV, the lowest energy that is looked at, so no onset is given. A clear window, in which it stays under 1 just above the plasmon, is looked for only where the plasmon lies under 5 eV.", "At 633 nm, depending on the polarisation, it reflects 47% across c and 52% along c, a contrast of 4 points by the unrounded values.", "The absorption of a small sphere of it in water has no strong, clear peak between 0.5 and 5 eV, but rises to 47 μm² per μm³ by 5 eV. The sphere's plasmon needs ε₁ near −3.5 and a small ε₂.", "From 3.09 eV to 4.99 eV, ε₁ is negative for one polarisation and positive for another, and that is the widest of several such stretches. But to count as hyperbolic it has to be larger in size than ε₂ in both, and no such range is 0.05 eV wide. Within that stretch it comes nearest at 3.28 eV, where ε is 4.7 + 15i across c and −5.6 + 17i along c."]}, "run_times": {"this_property": ["r²SCAN single point with independent-particle optics (8 atoms, 500 k-points, 105 bands, k·p interpolation between the k-points): 66 s on 4 vCPUs (AMD EPYC)."]}}